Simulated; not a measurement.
{"formula": "C24H24Cl6Cu2N4O8", "space_group": "P-1", "property": "surface energy and band edges", "of": {"face": "(0 0 1)", "terminations": ["H (out of CuO2H3), with C at 1.07 Å, N at 1.43 Å, H (out of CH) at 1.65 Å, C (out of CCl) at 1.98 Å, N at 2.70 Å, CH at 3.31 Å, C at 3.61 Å, C at 4.21 Å, C (out of CCl) at 4.39 Å and H at 4.62 Å beneath it as cut", "Cl (out of CCl), with Cl at 0.62 Å, C at 1.30 Å, 2 H at 1.85 Å, Cl (out of CCl) at 2.38 Å, H at 2.65 Å, C (out of CH) at 2.79 Å, OH at 3.22 Å, C at 3.73 Å, CuO2H2 (out of CuO2H3) at 4.53 Å and O at 4.96 Å beneath it as cut"]}, "method": {"name": "r²SCAN+rVV10 on a slab, with HSE06 for the band edges that are marked so", "program": "dft", "known_error": "Magnets with a gap are untested, and on ten faces of other crystals ionisation energies were on average 0.8 eV too low in r²SCAN and 0.4 eV off in HSE06, and up to 1.7 and 1.1 too low."}, "notes": ["The slab was started in the crystal's magnetic order, and no other was tried at the face.", "Layers, chains or molecules can stay where the learned potential left them, with forces under the limit, so the outer atoms' moves are unsure.", "The moments are sizes, for each element's outermost atoms, however deep those lie. Each is within a sphere whose radius is about 0.4 of its atom's shortest bond, so a change in that bond at the face changes the value by that alone.", "The cut isn't flat, but goes round some atoms.", "The cut breaks 1.7 N–Cu (2.18 Å) bonds per nm², for the two new faces together.", "The slab's two sides differ, so its energy and stress are their means, and any pair of numbers is in the order of the terminations.", "The slab's atoms weren't shaken in DFT, so any distortion that orders the orbitals at the face may have been missed. In our tests with a U on six faces whose ions have a choice of orbitals, shaking lowered two surface energies, by 12 and 23%.", "The slab is bare and stoichiometric. A learned potential (PET-OMat) chose its cut and starting positions, from which r²SCAN+rVV10 relaxed it, with its middle held. A reconstruction may have been missed.", "The remaining notes are on the crystal's structure and ground state.", "Without a U, the gap in r²SCAN+rVV10 of a compound with moments on an open d shell can be several times too narrow.", "r²SCAN+rVV10 can choose the wrong magnetic order, or give one to a crystal that really has none."], "structure": {"cell": {"a": 7.467, "b": 7.776, "c": 13.638, "alpha": 103.65, "beta": 103.55, "gamma": 89.07}, "sites": [["N", "2i", 0.1182, 0.2871, 0.2108], ["N", "2i", 0.1284, 0.2898, 0.3098], ["H", "2i", -0.0033, 0.7503, 0.5793], ["H", "2i", 0.0358, 0.7703, 0.9383], ["H", "2i", 0.0829, 0.3823, 0.6714], ["H", "2i", 0.0987, 0.9294, 0.437], ["H", "2i", 0.1853, 0.053, 0.025], ["H", "2i", 0.211, 1.0183, 0.5705], ["H", "2i", 0.2716, 0.2576, 0.7163], ["H", "2i", 0.2666, 0.4808, 0.7809], ["H", "2i", 0.2939, 0.8775, 0.7077], ["H", "2i", 0.2619, 0.575, 0.2238], ["H", "2i", 0.317, 0.0437, 0.4727], ["H", "2i", 0.4499, 0.1894, 0.1647], ["Cu", "2i", 0.3748, 0.4165, 0.4234], ["C", "2i", 0.0164, 0.7648, 0.6622], ["C", "2i", 0.0342, 0.778, 0.8597], ["C", "2i", 0.1788, 0.8344, 0.7332], ["C", "2i", 0.1886, 0.8469, 0.8375], ["C", "2i", 0.231, 0.3886, 0.705], ["C", "2i", 0.2302, 0.9535, 0.4938], ["C", "2i", 0.2519, 0.6753, 0.1793], ["C", "2i", 0.3235, 0.0287, 0.0144], ["C", "2i", 0.3271, 0.7839, 0.4968], ["C", "2i", 0.3351, 0.4364, 0.6325], ["C", "2i", 0.3487, 0.9244, 0.9203], ["C", "2i", 0.4727, 0.1044, 0.0936], ["O", "2i", 0.2585, 0.6467, 0.4288], ["O", "2i", 0.2656, 0.3806, 0.5364], ["O", "2i", 0.473, 0.7912, 0.5678], ["O", "2i", 0.4853, 0.5264, 0.6719], ["Cl", "2i", 0.0146, 0.7021, 0.1263], ["Cl", "2i", 0.3666, 0.5982, 0.078], ["Cl", "2i", 0.3555, 0.8763, 0.2628]], "relaxed_in": "r²SCAN+rVV10", "starting_structure": "a measured one from the Crystallography Open Database", "slab": {"atoms": 136, "thickness_A": 25.7, "surface_cell": {"a": 7.47, "b": 7.78, "gamma": 89.1}}}, "values": {"mean_surface_energy_J_per_m2": 0.26, "ionisation_energy_eV": [5.43, 6.09], "electron_affinity_eV": [4.01, 4.66], "ionisation_energy_hse06_eV": [6.89, 7.57], "electron_affinity_hse06_eV": [3.07, 3.75], "mean_tensile_surface_stress_averaged_over_directions_N_per_m": -0.1, "outer_atoms_move_out_from_slab_middle_A": [{"H": 0.0}, {"Cl": 0.02}], "moment_within_spheres_of_topmost_atoms_μB": [{"Cu": 0.67}, {"Cu": 0.63}], "their_moment_within_spheres_in_the_crystal_μB": [{"Cu": 0.67}, {"Cu": 0.67}]}, "ground_state": {"method": "r²SCAN+rVV10", "program": "dft", "energy_above_hull_meV_per_atom": 301, "magnetic_order": "antiferromagnetic"}, "notes_on_the_results": {"notes": ["Another cut of this face gives 0.22 J/m², as the mean of its two sides.", "The remaining notes are on the crystal's structure and ground state.", "Its volume ends 6% smaller than in the measured structure from which it began. The calculation leaves out thermal and zero-point expansion."]}, "run_times": {"this_property": ["The learned potential PET-OMat, first guess at the structure, which DFT may not use (68 atoms): 28 s on 4 vCPUs (Intel Xeon).", "The learned potential PET-OMat, screening and relaxations of candidate slabs, 5 runs: from 10 s (at most 96 atoms) to 21 min (at most 200 atoms, 9 faces) on 16 vCPUs (AMD EPYC), summing to 38 min.", "r²SCAN+rVV10 relaxation in a fixed cell, 8 runs (spin-polarised, cell with vacuum): from 2.1 min (68 atoms, 9 k-points, 9 steps) to 12 min (204 atoms, 6 k-points, 19 steps) on 16 vCPUs (AMD EPYC), summing to 50 min.", "r²SCAN+rVV10 single point, 18 runs (spin-polarised): from 21 s (68 atoms, 4 k-points, cell with vacuum) to 3.7 min (204 atoms, 6 k-points, cell with vacuum) on 16 vCPUs, summing to 26 min.", "r²SCAN+rVV10 single point with band energies, 5 runs (spin-polarised): from 28 s (68 atoms, 12 k-points, bands at 1 k-point) to 15 min (204 atoms, 6 k-points, bands at 17 k-points, cell with vacuum) on 16 vCPUs, summing to 32 min.", "HSE06 single point with band energies (68 atoms, 12 k-points, bands at 1 k-point, spin-polarised): 83 s on 32 vCPUs (AMD EPYC).", "HSE06 single point, 4 runs (spin-polarised, cell with vacuum): from 1.9 min (68 atoms, 4 k-points) to 3.0 min (136 atoms, 2 k-points) on 16 vCPUs, summing to 10 min.", "Together these used 43 vCPU-hours.", "These runs were for 4 cuts of its faces together."]}}